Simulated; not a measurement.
{"material": "NiAl(110) on Ta-ended TaN(0001) (ε-TaN structure)", "family": "metal films on conducting carbides and nitrides", "design": {"metal": "NiAl(110)", "substrate": "epsilon-TaN(0001):Ta"}, "interface": "NiAl(110) on Ta-ended TaN(0001) (ε-TaN structure)", "metal_structure": "caesium chloride", "model": "A clean film on a clean face, at 0 K. It is strained to a common cell with at least six of its atoms to a layer, and never to a smaller one or a multiple of that, even where the two lattices match, so it usually meets the face at many different sites. The work of adhesion is the work to part them, or twice the metal's surface energy if that is less. The contact angle follows from it by the Young–Dupré equation.", "method": "r²SCAN+rVV10 with PAW at 450 eV, in the DFT code. The learned potential PET-MAD searched for the face's reconstruction and the film's placing, and DFT relaxed the lowest that it found, with the ceramic's lower half held and the film's outer layers rigid. There is no dipole correction. Each material's crystal and surface energy, and an insulator's band edges, were calculated once beforehand, and aren't among this design's timed runs.", "check_against_measurements": {"summary": "The work of adhesion was compared with published wetting, mostly read at second hand (Samsonov 1980, Xiao 1996, Nicholas 1998, Frage 2002, and others). Nearly all is of liquid drops, whose works were divided by 0.78, the median ratio of the liquids' measured tensions to the calculated surface energies. Only six pairs on these crystals were scored, too few for a verdict. Changes between Ag, Cu, Co and Ni on TiN were 0.89 J/m² off, against 1.68 for predicting none. The one change of substrate was 2.7 J/m² off, against a single doubtful angle for Co on ZrN, so the least change is supported only for a change of metal. On TiN and TiC, Ag, Cu, Co and Sn came out 0.5 to 1.2 J/m² too high. Pairs that reacted in the laboratory or were disputed were left out, though some are allowed here, such as Co on TiC. The angle was not scored, and the height is unchecked. Those six are all on the rock salt structure. Two that were found later, Cu on Mo₂C and Ag on Ti₂SnC, were missed by 0.1 and 0.2 J/m². The second was calculated to wet fully, so its value is just twice silver's surface energy. The other structures are unchecked, as are films of Sb, Bi and compounds.", "properties": {"work of adhesion": {"bar": "missed, with an error in a change of 1.30 J/m² where at most 0.45 was allowed, on 4 independent changes where 8 were needed", "least_change_taken_as_resolved": "1.5 J/m²"}}}, "warnings": ["This face's ending names its highest atoms, or an ionic crystal's highest cation, which needn't make up its whole outer plane.", "The film is perfectly ordered, and none of its elements is let gather at a face. Its contact angle is only formal."], "caution": "Some of these results are doubtful; see the notes after them.", "work_of_adhesion_J_per_m2": 4.0, "work_to_part_J_per_m2": 5.07, "work_to_part_before_sides_relax_J_per_m2": 5.92, "work_to_part_by_PET_MAD_J_per_m2": 4.85, "given_back_as_sides_relax_J_per_m2": {"film": 0.84, "ceramic": 0.01}, "contact_angle_degrees": 0, "metal_surface_energy_J_per_m2": 2.0, "ceramic_surface_energy_mean_of_both_faces_J_per_m2": 3.96, "first_layer_above_highest_ceramic_atom_angstrom": 2.02, "first_layer_to_nearest_ceramic_atom": {"Al–Ta": {"least_angstrom": 2.67, "mean_angstrom": 2.76, "film_atoms": 8, "film_atoms_near_the_least": 8, "near_means_within_angstrom": 0.35}, "Al–N": {"least_angstrom": 3.4, "mean_angstrom": 3.67, "film_atoms": 8, "film_atoms_near_the_least": 4, "near_means_within_angstrom": 0.35}, "Ni–Ta": {"least_angstrom": 2.59, "mean_angstrom": 2.62, "film_atoms": 8, "film_atoms_near_the_least": 8, "near_means_within_angstrom": 0.35}, "Ni–N": {"least_angstrom": 3.33, "mean_angstrom": 3.63, "film_atoms": 8, "film_atoms_near_the_least": 5, "near_means_within_angstrom": 0.35}}, "in_the_top_angstrom_of_a_cell_of_the_bare_face": "2 Ta", "area_angstrom2": 93.3, "film_principal_strains": [0.0699, -0.0561], "angle_as_laid_between_film_shortest_in_plane_bond_and_face_shortest_repeat_degrees": 0.0, "k_mesh": [5, 2, 1], "crystals": ["TaN is indexed in P-62m, with a = 5.189 Å, c = 2.904 Å, as DFT relaxed it. It started from the Crystallography Open Database's entry 2106407, which PET-MAD relaxed first.", "NiAl is indexed in Pm-3m, with a = 2.857 Å, as DFT relaxed it. It started from the Crystallography Open Database's entry 9008802, which PET-MAD relaxed first."], "structure_relaxed_by_PET_MAD": {"cell_angstrom": [[5.189, 0.0, 0.0], [0.0, 17.975, 0.0], [0.0, 0.0, 26.414]], "elements": ["Ta", "Ta", "Ta", "Ta", "N", "N", "N", "N", "N", "N", "N", "N", "N", "N", "N", "N", "Ta", "Ta", "Ta", "Ta", "Ta", "Ta", "Ta", "Ta", "Ta", "Ta", "Ta", "Ta", "N", "N", "N", "N", "N", "N", "N", "N", "N", "N", "N", "N", "Ta", "Ta", "Ta", "Ta", "Ta", "Ta", "Ta", "Ta", "Ta", "Ta", "Ta", "Ta", "N", "N", "N", "N", "N", "N", "N", "N", "N", "N", "N", "N", "Ta", "Ta", "Ta", "Ta", "Ta", "Ta", "Ta", "Ta", "Al", "Al", "Al", "Al", "Al", "Al", "Al", "Al", "Ni", "Ni", "Ni", "Ni", "Ni", "Ni", "Ni", "Ni", "Al", "Al", "Al", "Al", "Al", "Al", "Al", "Al", "Ni", "Ni", "Ni", "Ni", "Ni", "Ni", "Ni", "Ni", "Al", "Al", "Al", "Al", "Al", "Al", "Al", "Al", "Ni", "Ni", "Ni", "Ni", "Ni", "Ni", "Ni", "Ni", "Al", "Al", "Al", "Al", "Al", "Al", "Al", "Al", "Ni", "Ni", "Ni", "Ni", "Ni", "Ni", "Ni", "Ni"], "positions_angstrom": [[5.189, 17.975, 5.5], [2.594, 4.494, 5.5], [5.189, 8.987, 5.5], [2.594, 13.481, 5.5], [1.933, 17.975, 5.515], [4.527, 4.494, 5.515], [1.933, 8.987, 5.515], [4.527, 13.481, 5.515], [1.628, 2.819, 5.515], [4.222, 7.313, 5.515], [1.628, 11.807, 5.515], [4.222, 16.301, 5.515], [4.222, 1.674, 5.515], [1.628, 6.168, 5.515], [4.222, 10.662, 5.515], [1.628, 15.155, 5.515], [5.189, 2.996, 6.701], [2.594, 7.49, 6.701], [5.189, 11.983, 6.701], [2.594, 16.477, 6.701], [2.594, 1.498, 6.701], [5.189, 5.992, 6.701], [2.594, 10.486, 6.701], [5.189, 14.979, 6.701], [0.0, 0.0, 8.281], [2.594, 4.494, 8.281], [0.0, 8.988, 8.281], [2.594, 13.481, 8.281], [2.038, 0.0, 8.281], [4.632, 4.494, 8.281], [2.038, 8.988, 8.281], [4.632, 13.481, 8.281], [1.576, 2.729, 8.281], [4.17, 7.223, 8.281], [1.576, 11.717, 8.281], [4.17, 16.21, 8.281], [4.17, 1.765, 8.281], [1.576, 6.259, 8.281], [4.17, 10.752, 8.281], [1.576, 15.246, 8.281], [0.007, 2.999, 9.729], [2.587, 7.485, 9.72], [0.006, 11.984, 9.726], [2.583, 16.476, 9.728], [2.599, 1.498, 9.726], [-0.007, 5.989, 9.729], [2.601, 10.489, 9.722], [-0.01, 14.978, 9.726], [5.178, 17.961, 11.233], [2.596, 4.502, 11.281], [5.189, 8.985, 11.221], [2.591, 13.49, 11.249], [2.027, 17.98, 11.2], [4.628, 4.494, 11.207], [2.042, 9.001, 11.164], [4.63, 13.467, 11.185], [1.604, 2.735, 11.192], [4.143, 7.23, 11.175], [1.602, 11.716, 11.187], [4.139, 16.201, 11.184], [4.198, 1.764, 11.169], [1.554, 6.25, 11.197], [4.198, 10.758, 11.174], [1.541, 15.241, 11.182], [0.026, 2.995, 12.635], [2.545, 7.521, 12.609], [0.06, 11.969, 12.626], [2.542, 16.448, 12.632], [2.657, 1.501, 12.618], [5.123, 6.035, 12.64], [2.663, 10.481, 12.626], [5.135, 14.951, 12.623], [4.92, 17.944, 14.074], [6.296, 15.765, 14.935], [5.186, 22.476, 14.915], [6.81, 20.318, 14.928], [3.555, 24.655, 14.94], [4.064, 29.169, 14.934], [5.339, 26.971, 14.038], [7.77, 31.474, 14.169], [7.573, 17.98, 14.762], [3.745, 15.762, 14.866], [7.81, 22.468, 13.886], [4.124, 20.155, 14.878], [6.239, 24.771, 14.893], [6.642, 29.237, 14.843], [2.592, 26.963, 14.762], [5.155, 31.454, 14.873], [5.386, 19.087, 16.835], [7.7, 16.85, 16.896], [6.921, 23.53, 16.853], [3.489, 21.404, 16.856], [5.012, 25.861, 16.85], [6.118, 30.373, 16.889], [7.948, 28.082, 16.911], [4.295, 32.56, 16.893], [5.097, 16.798, 16.866], [6.928, 32.565, 16.919], [6.043, 21.344, 16.961], [7.997, 19.182, 16.947], [4.369, 23.598, 16.956], [5.372, 28.144, 16.854], [7.573, 25.758, 16.962], [3.495, 30.354, 16.923], [3.913, 17.976, 18.894], [5.859, 15.73, 18.894], [5.211, 22.47, 18.894], [7.156, 20.223, 18.894], [3.265, 24.717, 18.894], [4.562, 29.211, 18.894], [6.508, 26.964, 18.894], [7.805, 31.458, 18.894], [6.508, 17.976, 18.894], [3.265, 15.73, 18.894], [7.805, 22.47, 18.894], [4.562, 20.223, 18.894], [5.859, 24.717, 18.894], [7.156, 29.211, 18.894], [3.913, 26.964, 18.894], [5.211, 31.458, 18.894], [5.535, 19.1, 20.914], [7.481, 16.853, 20.914], [6.832, 23.594, 20.914], [3.589, 21.347, 20.914], [4.886, 25.841, 20.914], [6.184, 30.334, 20.914], [8.13, 28.088, 20.914], [4.238, 32.581, 20.914], [4.886, 16.853, 20.914], [6.832, 32.581, 20.914], [6.184, 21.347, 20.914], [8.129, 19.1, 20.914], [4.238, 23.594, 20.914], [5.535, 28.088, 20.914], [7.481, 25.841, 20.914], [3.589, 30.334, 20.914]]}, "structure_relaxed_by_DFT": {"cell_angstrom": [[5.189, 0.0, 0.0], [0.0, 17.975, 0.0], [0.0, 0.0, 26.414]], "elements": ["Ta", "Ta", "Ta", "Ta", "N", "N", "N", "N", "N", "N", "N", "N", "N", "N", "N", "N", "Ta", "Ta", "Ta", "Ta", "Ta", "Ta", "Ta", "Ta", "Ta", "Ta", "Ta", "Ta", "N", "N", "N", "N", "N", "N", "N", "N", "N", "N", "N", "N", "Ta", "Ta", "Ta", "Ta", "Ta", "Ta", "Ta", "Ta", "Ta", "Ta", "Ta", "Ta", "N", "N", "N", "N", "N", "N", "N", "N", "N", "N", "N", "N", "Ta", "Ta", "Ta", "Ta", "Ta", "Ta", "Ta", "Ta", "Al", "Al", "Al", "Al", "Al", "Al", "Al", "Al", "Ni", "Ni", "Ni", "Ni", "Ni", "Ni", "Ni", "Ni", "Al", "Al", "Al", "Al", "Al", "Al", "Al", "Al", "Ni", "Ni", "Ni", "Ni", "Ni", "Ni", "Ni", "Ni", "Al", "Al", "Al", "Al", "Al", "Al", "Al", "Al", "Ni", "Ni", "Ni", "Ni", "Ni", "Ni", "Ni", "Ni", "Al", "Al", "Al", "Al", "Al", "Al", "Al", "Al", "Ni", "Ni", "Ni", "Ni", "Ni", "Ni", "Ni", "Ni"], "positions_angstrom": [[5.189, 17.975, 5.5], [2.594, 4.494, 5.5], [5.189, 8.987, 5.5], [2.594, 13.481, 5.5], [1.933, 17.975, 5.515], [4.527, 4.494, 5.515], [1.933, 8.987, 5.515], [4.527, 13.481, 5.515], [1.628, 2.819, 5.515], [4.222, 7.313, 5.515], [1.628, 11.807, 5.515], [4.222, 16.301, 5.515], [4.222, 1.674, 5.515], [1.628, 6.168, 5.515], [4.222, 10.662, 5.515], [1.628, 15.155, 5.515], [5.189, 2.996, 6.701], [2.594, 7.49, 6.701], [5.189, 11.983, 6.701], [2.594, 16.477, 6.701], [2.594, 1.498, 6.701], [5.189, 5.992, 6.701], [2.594, 10.486, 6.701], [5.189, 14.979, 6.701], [0.0, 0.0, 8.281], [2.594, 4.494, 8.281], [0.0, 8.988, 8.281], [2.594, 13.481, 8.281], [2.038, 0.0, 8.281], [4.632, 4.494, 8.281], [2.038, 8.988, 8.281], [4.632, 13.481, 8.281], [1.576, 2.729, 8.281], [4.17, 7.223, 8.281], [1.576, 11.717, 8.281], [4.17, 16.21, 8.281], [4.17, 1.765, 8.281], [1.576, 6.259, 8.281], [4.17, 10.752, 8.281], [1.576, 15.246, 8.281], [0.007, 2.995, 9.711], [2.589, 7.488, 9.703], [0.004, 11.982, 9.708], [2.584, 16.474, 9.707], [2.599, 1.497, 9.706], [-0.01, 5.988, 9.709], [2.601, 10.49, 9.707], [-0.009, 14.979, 9.706], [5.181, 17.964, 11.195], [2.597, 4.5, 11.233], [5.189, 8.986, 11.19], [2.593, 13.489, 11.2], [2.022, 17.973, 11.157], [4.624, 4.487, 11.177], [2.038, 9.0, 11.15], [4.625, 13.471, 11.157], [1.599, 2.741, 11.155], [4.15, 7.226, 11.162], [1.602, 11.724, 11.161], [4.144, 16.205, 11.159], [4.185, 1.76, 11.16], [1.56, 6.248, 11.157], [4.196, 10.752, 11.155], [1.551, 15.238, 11.16], [0.03, 2.972, 12.598], [2.548, 7.509, 12.581], [0.052, 11.983, 12.596], [2.552, 16.466, 12.6], [2.617, 1.472, 12.583], [5.161, 6.014, 12.602], [2.65, 10.488, 12.599], [5.138, 14.96, 12.588], [4.918, 17.964, 14.033], [6.3, 15.779, 14.889], [5.182, 22.475, 14.88], [6.813, 20.336, 14.894], [3.562, 24.65, 14.904], [4.067, 29.173, 14.894], [5.371, 26.972, 14.004], [7.788, 31.471, 14.125], [7.509, 17.984, 14.741], [3.759, 15.768, 14.818], [7.75, 22.511, 13.837], [4.113, 20.158, 14.812], [6.251, 24.766, 14.847], [6.638, 29.241, 14.804], [2.61, 26.952, 14.72], [5.174, 31.46, 14.83], [5.373, 19.078, 16.755], [7.749, 16.84, 16.826], [6.941, 23.52, 16.778], [3.482, 21.412, 16.784], [5.041, 25.872, 16.775], [6.124, 30.367, 16.828], [7.909, 28.09, 16.838], [4.31, 32.565, 16.825], [5.167, 16.789, 16.809], [6.947, 32.552, 16.845], [6.022, 21.345, 16.919], [7.989, 19.188, 16.894], [4.393, 23.607, 16.912], [5.316, 28.16, 16.78], [7.603, 25.751, 16.908], [3.5, 30.358, 16.882], [3.918, 17.976, 18.826], [5.864, 15.729, 18.826], [5.215, 22.47, 18.826], [7.161, 20.223, 18.826], [3.269, 24.717, 18.826], [4.566, 29.211, 18.826], [6.512, 26.964, 18.826], [7.81, 31.458, 18.826], [6.512, 17.976, 18.826], [3.269, 15.729, 18.826], [7.81, 22.47, 18.826], [4.566, 20.223, 18.826], [5.864, 24.717, 18.826], [7.161, 29.211, 18.826], [3.918, 26.964, 18.826], [5.215, 31.458, 18.826], [5.539, 19.1, 20.847], [7.485, 16.853, 20.847], [6.837, 23.594, 20.847], [3.594, 21.347, 20.847], [4.891, 25.84, 20.847], [6.188, 30.334, 20.847], [8.134, 28.087, 20.847], [4.242, 32.581, 20.847], [4.891, 16.853, 20.847], [6.837, 32.581, 20.847], [6.188, 21.347, 20.847], [8.134, 19.1, 20.847], [4.242, 23.594, 20.847], [5.539, 28.087, 20.847], [7.485, 25.84, 20.847], [3.594, 30.334, 20.847]]}, "work_of_adhesion_is_capped": "The calculated work to part is larger than the metal's own work of cohesion, so the work of adhesion is the latter. The work to part is the interface's, and a margin of under about 0.1 J/m² doesn't settle which would break first.", "notes_on_the_results": {"warnings": ["The first layer's atoms have moved sideways against one another by 0.6 Å in rms, so that layer has turned or rearranged under the rest of the film, and the results are for that structure. In PET-MAD this placing takes 4.85 J/m² to part, against a median of 4.85 for all 16."]}, "run_times": ["search of a film's placings with PET-MAD (136 atoms): 85 s on 16 vCPUs (Intel Xeon).", "r²SCAN+rVV10 relaxation of a slab, 6 runs (64 to 136 atoms): 47 to 1,080 s each on 16 vCPUs (AMD EPYC, Intel Xeon)."]}